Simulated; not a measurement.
{"formula": "Rb2MgCdBi2", "space_group": "P-4m2", "property": "spin–orbit splittings at the band edges", "method": {"name": "r²SCAN with spin–orbit coupling", "program": "dft", "known_error": "In our tests on 11 semiconductors with no atom heavier than tellurium, r²SCAN's split-off energies were typically 5% under the measured ones (in Carrier and Wei, arXiv:cond-mat/0403409), while its gaps are usually too narrow, and its spin splittings have had only one test against measurement (Sakano et al., arXiv:1205.3005)."}, "notes": ["The bands, and so the gap, were made self-consistent with spin–orbit coupling, with no atom moved.", "The remaining notes are on the crystal's structure and ground state.", "Without spin–orbit coupling, the gap in r²SCAN+rVV10 of a compound of Pb, Bi or Po can be far wider than the real one, as it is in PbTe and Bi₂Te₃.", "With spin–orbit coupling a gap in r²SCAN+rVV10 is usually too narrow, so it needn't be nearer the real one than the gap without."], "structure": {"cell": {"a": 4.936, "c": 8.66}, "sites": [["Rb", "2g", 0, 0.5, 0.347], ["Mg", "1a", 0, 0, 0], ["Cd", "1b", 0.5, 0.5, 0], ["Bi", "2g", 0, 0.5, 0.7993]], "relaxed_in": "r²SCAN+rVV10", "starting_structure": "a calculated one from the Open Quantum Materials Database"}, "values": {"r²SCAN_gap_without_the_coupling_eV": 0.28, "r²SCAN_gap_with_the_coupling_eV": 0.0}, "ground_state": {"method": "r²SCAN+rVV10", "program": "dft", "energy_above_hull_meV_per_atom": 0, "magnetic_order": "none"}, "notes_on_the_results": {"notes": ["With the coupling any gap is under 0.05 eV in this functional, so there are no band edges to tell of."]}, "run_times": {"this_property": ["r²SCAN single point, 2 runs (6 atoms): 8 s (75 k-points) and 17 s (192 k-points) on 4 vCPUs (Intel Xeon).", "r²SCAN single point with band energies, 3 runs (6 atoms, 100 k-points): from 14 s (bands at 3 k-points) to 28 s (bands at 66 k-points) on 4 vCPUs (Intel Xeon), summing to 57 s.", "r²SCAN+SOC single point with band energies (6 atoms, 64 k-points, with a search for the band edges over many further k-points): 46 s on 16 vCPUs (Intel Xeon).", "Together these used 18 vCPU-minutes."]}}